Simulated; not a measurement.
{"formula": "La3ZnGe", "space_group": "P-1", "property": "magnetic ground state among collinear orders", "method": {"name": "r²SCAN", "program": "dft", "known_error": "On metals with no moment on V to Ni or in an f shell in our tests, it told rightly whether a magnet has a net moment or is an antiferromagnet in 4 of 7, gave moments to 7 of 18 that have no magnetic order, and made weak magnets' moments several times too large. Its competing phases and elements may have used any of our builds. Put on one zero, their energies agreed within 0.13 meV per atom in nine of ten, but about one magnetic run in fifty ended in another state."}, "notes": ["The moments are spins alone, and a site's is that within a sphere whose radius is about 0.4 of its atom's shortest bond.", "A label such as La1 counts that element's sites, in the structure's order.", "The polarisation is averaged over about 0.1 eV.", "r²SCAN can give a metal moments that are too large, or that the real one lacks, and can choose the wrong order."], "caution": "Some of these results are doubtful; see the notes after them.", "values": {"magnetic_order": "ferromagnetic", "kind_of_order_is_decided_in_this_method": false, "net_moment_μB_per_formula_unit": 1.04, "magnetisation_T": 0.081, "site_moments_μB": {"La1": 0.15, "La2": 0.05, "La3": 0.15}, "spin_polarisation_at_fermi_level_percent": 24, "list_of_orders": [{"order": "spins opposed in all of the La3–La3 pairs at 5.33 Å", "energy_meV_per_magnetic_atom": -0.6}, {"order": "parallel spins", "energy_meV_per_magnetic_atom": 0}, {"order": "no moments", "energy_meV_per_magnetic_atom": 30}]}, "structure": {"cell": {"a": 4.251, "b": 8.103, "c": 8.956, "alpha": 87.05, "beta": 88.79, "gamma": 76.25}, "sites": [["La", "2i", 0.0396, 0.4148, 0.1661], ["La", "2i", 0.2352, 0.019, 0.8234], ["La", "2i", 0.3544, 0.6965, 0.428], ["Zn", "2i", 0.2323, 0.0782, 0.4305], ["Ge", "2i", 0.3926, 0.7189, 0.0728]], "relaxed_in": "r²SCAN", "starting_structure": "a calculated one from the Alexandria database"}, "ground_state": {"method": "r²SCAN", "program": "dft", "energy_above_hull_meV_per_atom": 88}, "notes_on_the_results": {"notes": ["By their coarse meshes of k-points, the list's energies can be several meV off.", "The magnetic order is undecided, since the lowest states are too close to rank with confidence. One of them has opposed spins and no net moment, and the values are for another.", "No state is clearly lower than this one, of those found from 33 collinear starts. The list's distances and energies, per magnetic atom, are from rougher runs with fewer k-points, on the structure relaxed from parallel spins. With the full k-points, and relaxed only where that promised a gain, the best other state lies 0.2 meV per magnetic atom higher. Most of the moment lies outside the spheres of the atoms that count as magnetic, so these energies aren't couplings between those atoms' spins. One rougher run, whose opposed spins are slight within the atomic spheres, ended 0.6 meV per magnetic atom above parallel spins, and isn't counted among the other states. The atoms that count as magnetic here are 2/3 of the La."]}}